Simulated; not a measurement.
{"formula": "ScNi2Al", "space_group": "Fm-3m", "property": "Bader charges", "method": {"name": "r²SCAN, with Bader's analysis of the density", "program": "our DFT code", "known_error": "In our tests on over 100 crystals, our DFT code's and VASP's mean charges of an element differed by 0.01 e in the median, and by about 0.3 e at most, in perchlorates, where our DFT code's match a calculation with all the electrons."}, "notes": ["A Bader charge is not an oxidation state: in a salt it's usually smaller, and in an alloy it also counts how the atoms share the space.", "Our own script averages the atoms' charges, and gives any maximum of the density on a bond between two like atoms of a non-metal or metalloid to those atoms.", "Electrons between the atoms, as in an electride, count as an atom's unless the density has a maximum there."], "values": {"mean_charges_e": {"Sc": 1.51, "Ni": -1.38, "Al": 1.24}, "mean_basin_volumes_Å3": {"Sc": 9.7, "Ni": 17.7, "Al": 9.2}}, "structure": {"cell": {"a": 6.007}, "sites": [["Sc", "4a", 0, 0, 0], ["Ni", "8c", 0.25, 0.25, 0.25], ["Al", "4b", 0.5, 0.5, 0.5]], "relaxed_in": "r²SCAN", "starting_structure": "a calculated one from the Materials Project"}, "ground_state": {"method": "r²SCAN", "program": "our DFT code", "energy_above_hull_meV_per_atom": 0, "magnetic_order": "none"}, "run_times": {"this_property": ["Our DFT code, r²SCAN single point with Bader charges (4 atoms, 16×16×16 k-mesh): 5 s on 4 vCPUs (AMD EPYC)."]}}